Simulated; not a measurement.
{"fragment": "SiCl2N(C(CH3)(NCH(CH3)2))(CH(CH3)2)", "formula": "SiC8H17N2Cl2", "face": "NiSi₂(111)", "about": "Part of a network of reactions for the thermal atomic layer deposition of NiSi2 on itself. The slab was cut from the crystal at rev-vdW-DF2's lattice (a = 5.437 Å), and is 10.9 Å thick, with its lowest 50% of atoms held and Si outermost. In rev-vdW-DF2 it had the lowest surface energy of 18 endings of 9 low-index faces that aren't polar, each in its smallest cell, at chemical potentials midway between those of the film's equilibria with its two neighbouring solids. In rev-vdW-DF2's tests of this slab with Cl, CO and an adatom, a finer k-mesh than the energies' moved an energy of adsorption by up to 0.02 eV (2.5%), a wider cell (where the site was the same) by 0.009 eV (1.1%), and more held layers by 0.01 eV (1.2%), where the percentages are of those energies' mean size.", "method": "Plane-wave PAW DFT. rev-vdW-DF2 made the structures and vibrations, from starts that learned potentials proposed, and r²SCAN+rVV10, optB88-vdW and RPBE are single points on those structures. optB88-vdW is close kin to rev-vdW-DF2, so their agreement shows little, and RPBE has no dispersion, so it binds large fragments too weakly. A star marks what is adsorbed. Each fragment is alone in its cell on a clean face, where a film that grows is crowded and rough. Energies are electronic, with no zero-point energy unless they say so. The slab is Ni48Si96, with its lowest 72 atoms held, in a cell of 1.54 nm² by 30 Å, with a dipole correction. Its k-mesh is 2×2 shifted for structures and 2×2 shifted for energies, which are extrapolated from a Gaussian smearing of 0.2 eV. Each energy had a search for lower electronic states. rev-vdW-DF2's also tested for a magnet, and the other methods have spin only where it found one. Free molecules and solids were relaxed in rev-vdW-DF2 too, in cells and meshes of their own, and each method has one cutoff for them and the slab. Atoms count as bonded within 1.22 times the sum of their covalent radii plus 0.1 Å, and hollows of different stacking aren't told apart. Wavenumbers are with the slab held still, so by the reduced mass the stretch of a bond to one of its atoms is too low, by up to about half where that atom is much the lighter.", "search": "The learned potential PET-MAD relaxed 112 starts, which were made by docking it at random sites. It then tried 96 changes to the lowest. Another learned potential relaxed 144 more starts. DFT relaxed 4 of the proposed structures.", "known_errors": ["Against 9 binding energies of H, O and small molecules on Ru, Rh and Ir, derived from measurements, the mean absolute error was 0.33 eV (29% of the mean size) in rev-vdW-DF2, 0.49 (43%) in r²SCAN+rVV10, 0.33 (29%) in optB88-vdW and 0.29 (25%) in RPBE. In rev-vdW-DF2, all of them were too strong. RPBE's error is mostly that of NH₃ and two alkanes, which it binds too weakly or not at all. In rev-vdW-DF2, 7 differences between them of over 0.2 eV (0.61 on average) were 25% off, and 100% had the right sign. So rev-vdW-DF2 missed our pass mark (0.2 eV and 25%, with differences under 50% off and 85% right in sign). Trends between faces are barely tested. No measured case had a halogen, a precursor or a large ligand, or was on Mo or a compound.", "A random 75 early fragments were searched again, about three times as hard and from another seed. In rev-vdW-DF2 that found a state over 0.1 eV lower (3% of a mean formation energy) in 6 of them, by at most 0.8 eV. The larger ones among them had had about 50 to 65 starts on PET-MAD, where later ones have 112."], "first_starts_that_became_something_else_on_PET-MAD": {"SiClN(C(CH3)(NCH(CH3)2))(CH(CH3)2)* + Cl*": 17, "[CH3][CH]([CH3])[N]1[C]2([CH3])[N]([CH]([CH3])[CH3])[Si]12[Cl]* + Cl*": 7, "CH3CH(CH3)NCCH3* + SiCl2NCH(CH3)2*": 7, "[CH3][CH]([CH3])[N]1[C]2([CH3])[N]([CH]([CH3])[CH3])[Si]12([Cl])[Cl]*": 3, "others": 7}, "formation_energy_eV": {"reaction": "8 CH4(g) + 2 NH3(g) + SiH4(g) + 2 HCl(g) → SiCl2N(C(CH3)(NCH(CH3)2))(CH(CH3)2)* + 13.5 H2(g)", "rev-vdW-DF2": 3.53, "r²SCAN+rVV10": 4.24, "optB88-vdW": 3.19, "RPBE": 7.6, "range": "4.41 eV, 95% of their mean size (1.05 eV without RPBE)", "signs": "agree"}, "in_rev-vdW-DF2": {"bonded": "N to 1 Si; Si to 1 Si", "bonds_to_the_slab_Å": {"N6–Si(s)": [2.01], "Si28–Si(s)": [2.32]}, "own_bonds_Å": {"C1–C5": 1.51, "C5–N6": 1.31, "N6–C7": 1.5, "C7–C9": 1.53, "C7–C13": 1.53, "C5–N17": 1.39, "N17–C18": 1.52, "C18–C20": 1.54, "C18–C24": 1.53, "N17–Si28": 1.79, "Si28–Cl29": 2.1, "Si28–Cl30": 2.09}, "bader_charge_e": -0.49, "bader_charges_e": {"C1": 0.02, "C5": 1.0, "N6": -1.3, "C7": 0.28, "C9": 0.02, "C13": 0.02, "N17": -1.39, "C18": 0.3, "C20": 0.02, "C24": 0.01, "Si28": 1.82, "Cl29": -0.75, "Cl30": -0.74}, "work_function_eV": {"clean": 4.74, "with_it": 3.74}, "largest_move_of_a_slab_atom_Å": 0.23, "wavenumbers_cm-1": "32 40 51 56 73 84 99 102 107 126 138 147 161 170 176 179 190 201 210 241 264 296 306 330 370 392 420 443 475 477 509 545 563 587 714 763 823 867 899 910 912 924 936 974 1004 1019 1091 1107 1110 1125 1145 1154 1241 1280 1309 1342 1352 1356 1359 1369 1376 1388 1411 1421 1427 1429 1436 1442 1447 1450 1459 1463 1526 2846 2938 2940 2942 2946 2958 2975 3000 3008 3008 3014 3018 3020 3023 3047 3052 3134", "poses_and_their_eV_above_it_on_the_structures_mesh": [["N to 1 Si; Si to 1 Si", 0.0], ["N to 1 Si; Si to 1 Si", 0.02], ["N to 1 Si; Si to 1 Ni and 2 Si", 0.07], ["C to 1 Si; N to 1 Si; Si to 1 Si", 0.11]], "structure_Å": "C1 0.00 0.00 4.57; H2 -0.84 -0.39 5.15; H3 0.90 -0.56 4.86; H4 0.16 1.04 4.85; C5 -0.29 -0.17 3.10; N6 -0.01 0.75 2.22; C7 0.46 2.11 2.63; H8 0.60 2.61 1.66; C9 -0.61 2.94 3.34; H10 -1.56 2.90 2.78; H11 -0.27 3.99 3.36; H12 -0.81 2.64 4.38; C13 1.85 2.13 3.27; H14 2.53 1.44 2.75; H15 2.27 3.14 3.14; H16 1.86 1.89 4.34; N17 -0.92 -1.36 2.74; C18 -0.39 -2.65 3.32; H19 -0.85 -3.41 2.67; C20 -0.80 -2.99 4.77; H21 -0.75 -4.08 4.89; H22 -0.11 -2.55 5.50; H23 -1.82 -2.68 5.00; C24 1.12 -2.77 3.15; H25 1.42 -3.82 3.28; H26 1.45 -2.44 2.16; H27 1.67 -2.18 3.90; Si28 -2.64 -1.27 2.21; Cl29 -3.41 0.40 3.21; Cl30 -3.62 -2.92 3.05; Si(s) 0.07 0.61 0.21; Si(s) -3.15 -1.23 -0.05"}, "run_times": ["a search for a fragment's poses with the learned potential PET-MAD (174 atoms): 2,975 s on 16 vCPUs (Intel Xeon).", "relaxations with a learned potential, and not DFT (174 atoms): 47 s on one shared H100.", "rev-vdW-DF2 relaxation of a slab, 5 runs (144 to 174 atoms): 56 to 597 s each on 16 vCPUs (AMD EPYC, Intel Xeon).", "rev-vdW-DF2 single point on a slab, with a search for lower electronic states, 3 runs (144 to 174 atoms): 43 to 699 s each on 16 vCPUs (AMD EPYC, Intel Xeon).", "r²SCAN+rVV10 single point on a slab, with a search for lower electronic states, 2 runs (144 to 174 atoms): 229 to 283 s each on 16 vCPUs (AMD EPYC).", "optB88-vdW single point on a slab, with a search for lower electronic states, 2 runs (144 to 174 atoms): 49 to 67 s each on 16 vCPUs (AMD EPYC).", "RPBE single point on a slab, with a search for lower electronic states, 2 runs (144 to 174 atoms): 35 to 45 s each on 16 vCPUs (AMD EPYC).", "rev-vdW-DF2 force constants of an adsorbate by finite differences in the DFT code, 5 runs (174 atoms): 1,010 to 1,732 s each on 16 vCPUs (AMD EPYC, Intel Xeon)."]}